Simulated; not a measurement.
{"material": "amorphous Si₆₁B₃₂Zn₇ oxide", "nominal_atomic_percent": {"B": 11.55, "O": 63.9, "Si": 22.02, "Zn": 2.53}, "how_its_cells_were_made": "The learned potential PET-MAD-S 1.6 cooled 6 melts of about 101 atoms (starting temperature 4000 to 4500 K) at 110 to 120 K/ps, with its pressure corrected to DFT's, to 45% of their starting temperature, and then to 300 K in a few ps. VASP, in r²SCAN+rVV10 without spin, then relaxed each glass's atoms and volume at 0 K. Springs kept the hot anions from pairing. So fast a quench leaves more disorder than a real glass has, and the composition may really crystallise or unmix.", "caution": "Some of these results are doubtful; see the notes after them.", "cells": 6, "density": {"method": "The volume that VASP's r²SCAN+rVV10 gave after the learned potential's quench.", "known_error": "It was 4% from the measured density (root mean square) in 45 oxide glasses and dense films.", "g_per_cm3": 2.27}, "thermal_conductivity": {"method": "Calculated by the harmonic theory of Allen and Feldman, in r²SCAN+rVV10 without spin, by our plane-wave PAW DFT code. That relaxed each cell's atoms again at its volume, to 0.003 eV/Å, and found its force constants by perturbation theory, at 500 eV and Γ. They were interpolated to 4×4×4 wavevectors, with the long-ranged forces of the Born charges. A mode's diffusivity sums its couplings to the others by the heat flux, and we gave that sum's delta function a Gaussian's standard deviation of 1.6 to 1.7 meV, which is four spacings of the lower half of the modes. The modes have Bose–Einstein statistics, and the structure is frozen at every temperature. Anharmonicity, the long free paths of sound waves, any electrons' heat and a film's interfaces are left out.", "known_error": "It usually reads low, and it failed its check on films. For about 55 bulk oxide glasses at room temperature, it gave a median 0.8 of the measured value, and 0.65 to 1.1 for eight in ten. About a quarter of those were measured as diffusivities, which we multiplied by our own heat capacities. For 19 oxide and nitride films the median was 0.8 too, but that range was 0.5 to 1.6, and it predicted the changes between one laboratory's films no better than assuming none. In–Zn and In–Ga–Zn oxides read 0.45 to 0.75, and no oxide of Hf or Zr could be checked. Other temperatures are nearly unchecked, and the cold values can be much lower still, as Si₃N₄'s was at 100 K.", "numerical_tests": "In tests on three to fourteen oxide cells each, other k-points, a higher cutoff or HSE06 moved the value at 300 K by under 2%. Twice the atoms moved Al₂O₃'s by 2%, and SiO₂'s by −1 ± 8%. VASP's force constants, with our own sum, agreed within 3% in two cells.", "cautions": ["Some of these results are doubtful; see the notes after them."], "at_300_k_w_per_m_k": 0.737, "its_standard_error_over_the_cells": 0.02, "by_cell_at_300_k_w_per_m_k": {"1": 0.726, "2": 0.764, "3": 0.724, "4": 0.68, "5": 0.829, "6": 0.7}, "thermal_diffusivity_at_300_k_mm2_per_s": 0.438, "by_temperature_w_per_m_k": {"100 K": 0.38, "150 K": 0.514, "200 K": 0.61, "250 K": 0.682, "300 K": 0.737, "400 K": 0.816, "500 K": 0.867, "600 K": 0.902}, "notes_on_the_results": {"cautions": ["In cell 1, some interpolated modes away from Γ are imaginary, and are left out."]}}, "minimum_thermal_conductivity": {"method": "Cahill and Pohl's formula, for comparison, with the speeds of sound from Voigt's averages of VASP's r²SCAN+rVV10 elastic constants. For those a learned potential proposed how the ions follow a strain.", "known_error": "For about 75 oxides and nitrides, the value at 300 K was a median 1.0 times the measured one, and 0.7 to 1.6 for eight in ten. Such cells' Young's moduli average about a fifth under the measured ones, so the speeds are probably a tenth low.", "longitudinal_and_transverse_speeds_km_per_s": [4.7, 2.73], "at_300_k_w_per_m_k": 0.88, "at_high_temperature_w_per_m_k": 0.97}, "thermodynamics": {"method": "Our harmonic sums over the same r²SCAN+rVV10 modes of our DFT code, at constant volume.", "known_error": "They weren't checked against measurements. They leave out anharmonicity, expansion, the glass transition and the configurational entropy.", "heat_capacity_j_per_g_k": {"100 K": 0.284, "150 K": 0.425, "200 K": 0.546, "250 K": 0.651, "300 K": 0.741, "400 K": 0.884, "500 K": 0.984, "600 K": 1.06}, "vibrational_entropy_at_300_k_j_per_k_and_mole_of_atoms": 14.6, "zero_point_energy_mev_per_atom": 110.0}, "vibrations": {"method": "Our sums over the same harmonic r²SCAN+rVV10 modes and Allen–Feldman diffusivities of our DFT code, with the cells pooled. A participation ratio is 1 where all atoms share a mode's energy equally.", "known_error": "They weren't checked against measurements. In four cells of various glasses, VASP's wavenumbers agreed within about 5 cm⁻¹ (root mean square). So small a cell describes the lowest band poorly, and overstates a localised mode's participation ratio.", "columns": ["per cent of the modes", "their mean diffusivity in mm²/s", "per cent of the conductivity at 300 K", "their mean participation ratio at Γ", "per cent of the infrared intensity at Γ, by the Born charges of every cell"], "by_wavenumber_per_cm": {"0 to 100": [8.2, 0.714, 22.9, 0.36, 0.1], "100 to 200": [11.3, 0.586, 25.2, 0.41, 0.4], "200 to 300": [10.0, 0.502, 17.8, 0.43, 0.5], "300 to 400": [10.9, 0.399, 13.8, 0.44, 2.3], "400 to 500": [10.1, 0.31, 8.6, 0.41, 6.7], "500 to 600": [6.0, 0.229, 3.2, 0.33, 3.1], "600 to 700": [6.9, 0.247, 3.2, 0.24, 3.4], "700 to 800": [6.0, 0.271, 2.4, 0.29, 3.7], "800 to 900": [5.0, 0.144, 0.9, 0.21, 4.8], "900 to 1000": [5.1, 0.088, 0.4, 0.14, 7.8], "1000 to 1100": [6.3, 0.143, 0.6, 0.15, 24.2], "1100 to 1200": [5.5, 0.22, 0.6, 0.17, 13.1], "1200 to 1300": [2.4, 0.145, 0.1, 0.09, 7.3], "1300 to 1400": [3.3, 0.203, 0.2, 0.08, 13.2], "1400 to 1500": [2.6, 0.24, 0.1, 0.08, 8.2], "1500 to 1600": [0.3, 0.1, 0.0, 0.03, 0.9], "2000 to 2100": [0.1, 0.018, 0.0, 0.02, 0.3]}}, "dielectric_response": {"method": "Perturbation theory in r²SCAN+rVV10 by our DFT code, on a shifted 2×2×2 mesh, with the ions' part from the harmonic modes at Γ. One soft mode can dominate that part in a cell, so these are medians over every cell.", "known_error": "These weren't themselves checked against measurements. In 356 oxide cells both constants were a median 2% above those of a method in VASP, whose static constant erred by about 25% against measured oxides. That one was 1.6 to 1.8 times too high for five of nine films with much La or Zr, and only 0.4 to 0.6 of the four highest measured constants, those of Nb₂O₅, SrTa₂O₆, LaLuO₃ and a bismuth borate.", "electronic_dielectric_constant": 2.19, "static_dielectric_constant": 4.14, "mean_born_charges_e": {"B": 2.22, "O": -1.58, "Si": 3.19, "Zn": 1.88}}, "notes_on_the_results": {"caution": ["In these cells, as last relaxed in r²SCAN+rVV10 by our DFT code, boron has only two neighbours within 2 Å at 1 of 70 sites. The learned potential's fast quench often leaves such atoms, which a real glass needn't have. In r²SCAN+rVV10, cells with them typically have a harmonic mode at 1,800 to 2,100 cm⁻¹, which cells without them lack."]}, "run_times": ["r²SCAN+rVV10 relaxation, perturbation theory with a field and Allen–Feldman sums in our DFT code, 6 runs (97 to 103 atoms): 389 to 535 s each on 16 vCPUs (AMD EPYC)."]}